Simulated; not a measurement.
{"formula": "RbKPtC2", "space_group": "P3m1", "property": "relaxed structure and formation energy", "method": {"name": "r²SCAN", "program": "our DFT code", "known_error": "On alloys and other crystals with few anions or none in our tests, it missed measured formation enthalpies by 0.05 eV per atom and volumes by 1.5% on average. Its competing phases and elements may have used any of our builds. Put on one zero, their energies agreed within 0.13 meV per atom in nine of ten, but about one magnetic run in fifty ended in another state."}, "notes": ["A learned potential took the relaxation's first steps, and DFT finished it. No distortion of lower symmetry was looked for, except any that an order of spins or orbitals brings, so the crystal may be unstable against one.", "The values with spin–orbit coupling rest on a further run, with no atom moved. All the others leave it out. In our tests on six compounds, our DFT code and VASP differed by 0.01 eV per atom on average in the coupling's effect on the formation energy.", "The hull is built from a list of measured and predicted phases of these elements, in the same method. Most of those were relaxed by a learned potential and then loosely by DFT, which in a few left the potential's cell as it was.", "In our tests the cohesive energies of 22 transition metals missed by 0.4 eV per atom on average, and a compound carries its elements' errors in proportion.", "A label such as C1 counts that element's sites, in the structure's order.", "The formation energy is relative to bcc Rb, bcc K, fcc Pt and graphite.", "Our list of phases has no other structure of this formula, so none was compared.", "In an intermetallic compound, boride, carbide or silicide of a transition metal, the gap in r²SCAN can be too wide as well as too narrow.", "With spin–orbit coupling a gap in r²SCAN is usually too narrow, so it needn't be nearer the real one than the gap without."], "values": {"formation_energy_eV_per_atom": -0.165, "energy_above_hull_meV_per_atom": 6, "cohesive_energy_eV_per_atom": 4.67, "band_gap_eV": 1.17, "gap_is_direct": false, "least_direct_gap_eV": 1.19, "density_g_per_cm3": 4.55, "volume_Å3_per_atom": 25.09, "magnetic_order": "none", "formation_energy_with_spin_orbit_eV_per_atom": -0.143, "band_gap_with_spin_orbit_eV": 0.84, "least_direct_gap_with_spin_orbit_eV": 0.86, "dimensions_of_bonding": 3, "is_polar": true, "nearest_neighbours_Å": {"C–C": 1.27, "Pt–C": 1.97, "Rb–C": 3.08, "K–C": 3.11}, "neighbours": {"Rb": "6 C (3 at 3.08 and 3 at 3.48 Å) and 3 Pt at 3.42 Å", "K": "3 C at 3.11 Å [KC₃, with angles of 116°; 3 more C at 3.58 Å]", "Pt": "2 C at 1.97 Å (180° apart)", "C1": "1 C at 1.27 Å, 1 Pt at 1.97 Å (C–C–Pt 180°) and 3 Rb at 3.08 Å", "C2": "1 C at 1.27 Å, 1 Pt at 1.97 Å (C–C–Pt 180°), 3 K at 3.11 Å and 3 Rb at 3.48 Å"}, "shortest_distances_of_other_pairs_Å": {"K–Pt": 3.34, "Rb–K": 3.82}, "lowest_mixture_of_other_formulas": [{"formula": "K2PtC2", "space_group": "P-3m1", "share_of_atoms": 0.5, "formation_energy_eV_per_atom": -0.181, "structure_is_from": "the Materials Project"}, {"formula": "Rb2PtC2", "space_group": "P-3m1", "share_of_atoms": 0.5, "formation_energy_eV_per_atom": -0.16, "structure_is_from": "the Materials Project"}], "energy_above_that_mixture_meV_per_atom": 6}, "structure": {"cell": {"a": 5.277, "c": 5.204}, "sites": [["Rb", "1a", 0, 0, 0], ["K", "1b", "1/3", "2/3", 0.4418], ["Pt", "1c", "2/3", "1/3", 0.7029], ["C", "1c", "2/3", "1/3", 0.0816], ["C", "1c", "2/3", "1/3", 0.325]], "relaxed_in": "r²SCAN", "before_relaxation": {"source": "a calculated one from the Open Quantum Materials Database", "space_group": "P3m1", "cell": {"a": 5.303, "c": 5.246}, "sites": [["Rb", "1a", 0, 0, 0], ["K", "1b", "1/3", "2/3", 0.4495], ["Pt", "1c", "2/3", "1/3", 0.7232], ["C", "1c", "2/3", "1/3", 0.1022], ["C", "1c", "2/3", "1/3", 0.3454]]}}, "notes_on_the_results": {"notes": ["No moments survive from a start with parallel spins.", "The band gap is indirect, from A to L. The least direct gap lies at L."]}, "run_times": {"relaxation_and_ground_state": ["The learned potential PET-MAD, first guess at the structure, which DFT may not use (5 atoms): 14 s on 4 vCPUs (AMD EPYC).", "Our DFT code, r²SCAN single point, 3 runs (5 atoms): from 6 s (4×4×4 k-mesh) to 17 s (5×5×5 k-mesh, spin-polarised) on 4 vCPUs (Intel Xeon), summing to 33 s.", "Our DFT code, r²SCAN relaxation, 2 runs (5 atoms): 15 s (336 k-points, 4 steps) and 19 s (5×5×5 k-mesh, 5 steps) on 4 vCPUs (Intel Xeon).", "Our DFT code, r²SCAN single point with band energies, 2 runs (5 atoms, 5×5×5 k-mesh): 11 s (bands at 41 k-points) and 13 s (bands at 76 k-points) on 4 vCPUs (Intel Xeon).", "Our DFT code, r²SCAN+SOC single point with band energies (5 atoms, 4×4×4 k-mesh, bands at 10 k-points): 13 s on 4 vCPUs (Intel Xeon).", "Our DFT code, r²SCAN+SOC single point with band energies (5 atoms, 4×4×4 k-mesh, with a search for the band edges over many further k-points): 12 s on 16 vCPUs (Intel Xeon).", "Together these used 11 vCPU-minutes."]}}